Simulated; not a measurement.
{"formula": "CaZn10In", "space_group": "Pmmm", "property": "plasma frequency and Fermi velocity", "method": {"name": "r²SCAN", "program": "The DFT code and BoltzTraP2 26.3.1", "known_error": "In our tests on 28 metals, its plasma frequencies missed the measured ones by 13% in the median and were mostly too high, most of all in the magnets Fe and FeSn, at 1.7 and 2.6 times the measured."}, "notes": ["BoltzTraP2 interpolated the bands from 3120 irreducible k-points. The sums over the Fermi surface are at 300 K, without spin–orbit coupling. The plasma frequency is Drude's, unscreened. All electrons are taken to have one mean free path λ, which isn't calculated. Correlations that make electrons heavier are left out."], "structure": {"cell": {"a": 4.235, "b": 5.263, "c": 9.15}, "sites": [["Ca", "1a", 0, 0, 0], ["Zn", "1d", 0.5, 0, 0.5], ["Zn", "1f", 0.5, 0.5, 0], ["Zn", "2q", 0, 0, 0.341], ["Zn", "2r", 0, 0.5, 0.1841], ["Zn", "4v", 0.5, 0.2405, 0.2391], ["In", "1g", 0, 0.5, 0.5]], "relaxed_in": "r²SCAN", "starting_structure": "a calculated one from the Alexandria database"}, "values": {"plasma_frequency_eV": 6.37, "rms_fermi_velocity_1e5_m_per_s": 9.51, "resistivity_times_mean_free_path_1e-16_ohm_m2": 12.4, "lowest_plasma_frequency_eV": 5.82, "highest_plasma_frequency_eV": 6.81, "resistivity_times_mean_free_path_along_best_axis_1e-16_ohm_m2": 11.2, "resistivity_times_mean_free_path_along_worst_axis_1e-16_ohm_m2": 13.9}, "ground_state": {"method": "r²SCAN", "program": "dft", "energy_above_hull_meV_per_atom": 110, "magnetic_order": "none"}, "notes_on_the_results": {"notes": ["The plasma frequency is 6.81 eV along a, 6.44 along c and 5.82 along b, with a root mean square of 6.37. On their own k-mesh, these sums have 0.29 states per eV and atom at the Fermi level.", "The resistivity times λ is 11.2 × 10⁻¹⁶ Ω m² along a, 12.2 along c and 13.9 along b, with a harmonic mean of 12.4."]}, "run_times": {"this_property": ["r²SCAN single point with band energies, 13 runs (12 atoms, 210 k-points): from 11 s (bands at 180 k-points) to 23 s (bands at 780 k-points) on 16 vCPUs, summing to 3.6 min.", "BoltzTraP2, band interpolation and Boltzmann transport, 5 runs (12 atoms): from 19 s (6 bands, 75 irreducible k-points) to 1.8 min (9 bands, 3,120 irreducible k-points) on 4 vCPUs (AMD EPYC), summing to 3.5 min.", "Together these used 72 vCPU-minutes."]}}